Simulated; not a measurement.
{"formula": "LaYRh2B2N2", "space_group": "P4mm", "property": "optical response and colour of a metal", "method": {"name": "r²SCAN", "program": "dft", "known_error": "In our tests on 21 metals, its reflectance near 633 nm missed the measured one by 4 percentage points in the median, but by 19 to 28 in copper, TiN and AuAl₂, and in an earlier test by 38 in VN."}, "notes": ["The spectrum is that of independent particles, without local fields or spin–orbit coupling. The free electrons' damping isn't calculated, but taken as 0.1 eV. The transitions between bands are smeared by 0.1 eV, and their lifetimes, which would smooth peaks and dips, are left out.", "A reflectance is a flat surface's at normal incidence, and the colour is that of its mirror reflection in daylight. They and ε are means over polarisations. The film is free-standing and has that mean ε, and the sunlight is AM1.5G. The sphere is far smaller than the wavelength, and a value for a range is a mean over photon energy.", "r²SCAN misplaces the f levels of La, so the transitions from or to them are unreliable.", "The lowest plasmon is taken as the first energy at which ε₁ rises through zero with an ε₂ under 2, or under 5 if that zero is sharp. The strongest peak of energy loss can lie far higher. Over 8 eV ε₁ often grazes zero, so the plasmon can be many eV wide, and another zero could have counted. Its energy hasn't been tested against measurement."], "values": {"unscreened_plasma_energy_of_free_electrons_eV": 3.97, "least_unscreened_plasma_energy_over_polarisations_eV": 3.81, "polarisation_of_plasmon_and_onset": "none, as they are those of the mean ε", "lowest_plasmon_eV": 12.89, "interband_onset_eV": null, "reflectance_percent": {"450 nm": 39, "550 nm": 40, "633 nm": 40, "650 nm": 39}, "permittivity_at_633_nm": {"ε1": 9.1, "ε2": 12}, "interband_ε2": {"0.5 eV": 9.5, "0.75 eV": 12, "1 eV": 5.3, "1.25 eV": 6.4, "1.5 eV": 9.6, "2 eV": 12, "3 eV": 11, "5 eV": 7.0}, "colour_CIELAB": {"L*": 70, "a*": 0, "b*": 2, "C*": 2}, "sunlight_absorbed_by_an_opaque_piece_percent": 56, "daylight_through_a_10_nm_film_percent": 33, "width_of_hyperbolic_range_eV": 0.0, "absorption_of_a_small_sphere_in_water_um2_per_um3": {"400 to 700 nm": 15, "700 to 1350 nm": 9.2}, "mean_interband_ε2_from_800_to_2500_nm": 8.3}, "structure": {"cell": {"a": 3.804, "c": 7.407}, "sites": [["La", "1a", 0, 0, 0], ["Y", "1b", 0.5, 0.5, 0.34], ["Rh", "2c", 0.5, 0, 0.6683], ["B", "1a", 0, 0, 0.5249], ["B", "1b", 0.5, 0.5, 0.822], ["N", "1a", 0, 0, 0.3272], ["N", "1b", 0.5, 0.5, 0.0223]], "relaxed_in": "r²SCAN", "starting_structure": "a calculated one from the Open Quantum Materials Database"}, "ground_state": {"method": "r²SCAN", "program": "dft", "energy_above_hull_meV_per_atom": 34, "magnetic_order": "none"}, "notes_on_the_results": {"notes": ["The free electrons' plasma energy is 3.97 eV (4.0 across c and 3.8 along c). The mean ε₁ first rises through zero at 1.10 eV, but with an ε₂ of 6.2 that is too damped to count as a plasmon. The lowest zero that is sharp, or has little loss, is the plasmon at 12.89 eV.", "Up to 8 eV, the mean ε₂ of the transitions between bands has a local peak of 13 at 2.6 eV. It is already over 1 at 0.3 eV, the lowest energy that is looked at, so no onset is given. A clear window, in which it stays under 1 just above the plasmon, is looked for only where the plasmon lies under 5 eV.", "At 633 nm, depending on the polarisation, it reflects 38% across c and 44% along c, a contrast of 6 points.", "Between 0.5 and 5 eV, a small sphere of it in water absorbs with its most prominent peak at 1.04 eV, where its cross-section for each volume is 16 μm² per μm³ and ε is −3.3 + 6.7i for the polarisation that absorbs most. By 5 eV that cross-section has risen further, to 52. The sphere's plasmon needs ε₁ near −3.5 and a small ε₂.", "From 3.16 eV to 4.90 eV, ε₁ is negative for one polarisation and positive for another, and that is the widest of several such stretches. But to count as hyperbolic it has to be larger in size than ε₂ in both, and no such range is 0.05 eV wide. Within that stretch it comes nearest at 3.96 eV, where ε is 3.7 + 7.1i across c and −3.4 + 9.1i along c."]}, "run_times": {"this_property": ["r²SCAN single point with independent-particle optics (8 atoms, 512 k-points, 99 bands, k·p interpolation between the k-points): 69 s on 4 vCPUs (AMD EPYC)."]}}